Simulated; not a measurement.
{"formula": "C34H32Cl4CuN6O2", "space_group": "P-1", "property": "electric field gradients and quadrupole couplings", "method": {"name": "r²SCAN+rVV10", "program": "dft", "known_error": "In our tests on 74 crystals, none a known magnet or with a U, 83 quadrupole couplings lay typically 10% from the measured ones, but small ones can be far off, and in four salts with nearly degenerate d orbitals Fe's Mössbauer splittings were mostly 1.6 to 3 times too large."}, "notes": ["The gradients are for atoms at rest. Vzz is the tensor's principal value of largest size. A coupling is the size of eQVzz/h, for the isotope's tabulated quadrupole moment Q (Stone, IAEA, INDC(NDS)-0833, 2021). A site's number counts its element's sites in the structure's order.", "The gradients are those of the magnetic state, whose order, uneven filling of the orbitals or slight distortion can give a site a gradient or an asymmetry that the structure's symmetry forbids. Where it makes a site's atoms differ, the largest is given. An NQR line leaves out the hyperfine field of that order, which would split it.", "Our tests had no ²H, and no ¹⁴N in a molecule. Where water or a CH₃, NH₃ or NH₄ group turns, a measured coupling is an average, and can be far smaller.", "The remaining notes are on the crystal's structure and ground state.", "r²SCAN binds monovalent Cu in halides too weakly against divalent Cu and the metal, by 0.3 to 0.5 eV for each Cu atom in our tests against measurement. So it makes the real CuCl, CuBr and CuI unstable, and halides with less Cu too stable.", "Without a U, the gap in r²SCAN+rVV10 of a compound with moments on an open d shell can be several times too narrow.", "r²SCAN+rVV10 can choose the wrong magnetic order, or give one to a crystal that really has none."], "caution": "Some of these results are doubtful; see the notes after them.", "structure": {"cell": {"a": 7.148, "b": 8.18, "c": 14.511, "alpha": 98.41, "beta": 101.74, "gamma": 98.52}, "sites": [["N", "2i", 0.1286, 0.8064, 0.021], ["N", "2i", 0.1355, 0.746, 0.0999], ["N", "2i", 0.2204, 0.6126, 0.0899], ["H", "2i", 0.1103, 0.745, 0.6822], ["H", "2i", 0.0769, 0.2278, 0.7747], ["H", "2i", 0.1547, 0.9556, 0.7443], ["H", "2i", 0.128, 0.2513, 0.4604], ["H", "2i", 0.1632, 0.55, 0.2145], ["H", "2i", 0.2115, 0.0444, 0.1865], ["H", "2i", 0.2286, 0.3892, 0.1392], ["H", "2i", 0.253, 0.5254, 0.5759], ["H", "2i", 0.2868, 0.6598, 0.8261], ["H", "2i", 0.3283, 0.4783, 0.9813], ["H", "2i", 0.3361, 0.8762, 0.8797], ["H", "2i", 0.3325, 0.9028, 0.5629], ["H", "2i", 0.4145, 0.2732, 0.8654], ["H", "2i", 0.4081, 0.4239, 0.3315], ["H", "2i", 0.4607, 0.2201, 0.5361], ["H", "2i", 0.4612, 0.9934, 0.7386], ["Cu", "1a", 0, 0, 0], ["C", "2i", 0.0538, 0.8343, 0.7288], ["C", "2i", 0.1468, 0.1475, 0.3185], ["C", "2i", 0.1461, 0.3732, 0.6699], ["C", "2i", 0.1903, 0.3017, 0.7508], ["C", "2i", 0.2093, 0.7133, 0.9595], ["C", "2i", 0.2187, 0.1976, 0.417], ["C", "2i", 0.2311, 0.7581, 0.8665], ["C", "2i", 0.2663, 0.5854, 0.0038], ["C", "2i", 0.2645, 0.0801, 0.2632], ["C", "2i", 0.2631, 0.5236, 0.169], ["C", "2i", 0.2895, 0.4708, 0.6394], ["C", "2i", 0.3828, 0.3303, 0.8023], ["C", "2i", 0.406, 0.1805, 0.4595], ["C", "2i", 0.4504, 0.0612, 0.3055], ["C", "2i", 0.4714, 0.5699, 0.2257], ["C", "2i", 0.4803, 0.4985, 0.6918], ["C", "2i", 0.4778, 0.8882, 0.5962], ["O", "2i", 0.0459, 0.7779, 0.8162], ["Cl", "2i", 0.0948, 0.658, 0.3943], ["Cl", "2i", 0.2922, 0.156, 0.0051]], "relaxed_in": "r²SCAN+rVV10", "starting_structure": "a measured one from the Crystallography Open Database"}, "values": {"sites": {"N1": {"Vzz_1e21_V_per_m2": -5.49, "asymmetry": 0.85, "isotope": "14N", "quadrupole_coupling_size_MHz": 2.71, "highest_NQR_line_MHz": 2.61}, "N2": {"Vzz_1e21_V_per_m2": -8.05, "asymmetry": 0.95, "isotope": "14N", "quadrupole_coupling_size_MHz": 3.98, "highest_NQR_line_MHz": 3.93}, "N3": {"Vzz_1e21_V_per_m2": -4.87, "asymmetry": 0.73, "isotope": "14N", "quadrupole_coupling_size_MHz": 2.4, "highest_NQR_line_MHz": 2.24}, "H1": {"Vzz_1e21_V_per_m2": 2.6, "asymmetry": 0.08, "isotope": "2H", "quadrupole_coupling_size_MHz": 0.18, "highest_NQR_line_MHz": 0.138}, "H2": {"Vzz_1e21_V_per_m2": 2.79, "asymmetry": 0.07, "isotope": "2H", "quadrupole_coupling_size_MHz": 0.193, "highest_NQR_line_MHz": 0.148}, "H3": {"Vzz_1e21_V_per_m2": 2.59, "asymmetry": 0.06, "isotope": "2H", "quadrupole_coupling_size_MHz": 0.179, "highest_NQR_line_MHz": 0.137}, "H4": {"Vzz_1e21_V_per_m2": 2.86, "asymmetry": 0.07, "isotope": "2H", "quadrupole_coupling_size_MHz": 0.198, "highest_NQR_line_MHz": 0.152}, "H5": {"Vzz_1e21_V_per_m2": 2.7, "asymmetry": 0.09, "isotope": "2H", "quadrupole_coupling_size_MHz": 0.187, "highest_NQR_line_MHz": 0.144}, "H6": {"Vzz_1e21_V_per_m2": 2.94, "asymmetry": 0.07, "isotope": "2H", "quadrupole_coupling_size_MHz": 0.203, "highest_NQR_line_MHz": 0.156}, "H7": {"Vzz_1e21_V_per_m2": 2.57, "asymmetry": 0.1, "isotope": "2H", "quadrupole_coupling_size_MHz": 0.178, "highest_NQR_line_MHz": 0.138}, "H8": {"Vzz_1e21_V_per_m2": 2.86, "asymmetry": 0.06, "isotope": "2H", "quadrupole_coupling_size_MHz": 0.198, "highest_NQR_line_MHz": 0.151}, "H9": {"Vzz_1e21_V_per_m2": 2.62, "asymmetry": 0.07, "isotope": "2H", "quadrupole_coupling_size_MHz": 0.181, "highest_NQR_line_MHz": 0.139}, "H10": {"Vzz_1e21_V_per_m2": 2.88, "asymmetry": 0.08, "isotope": "2H", "quadrupole_coupling_size_MHz": 0.199, "highest_NQR_line_MHz": 0.153}, "H11": {"Vzz_1e21_V_per_m2": 2.55, "asymmetry": 0.07, "isotope": "2H", "quadrupole_coupling_size_MHz": 0.177, "highest_NQR_line_MHz": 0.135}, "H12": {"Vzz_1e21_V_per_m2": 2.88, "asymmetry": 0.06, "isotope": "2H", "quadrupole_coupling_size_MHz": 0.199, "highest_NQR_line_MHz": 0.152}, "H13": {"Vzz_1e21_V_per_m2": 2.75, "asymmetry": 0.06, "isotope": "2H", "quadrupole_coupling_size_MHz": 0.19, "highest_NQR_line_MHz": 0.146}, "H14": {"Vzz_1e21_V_per_m2": 2.81, "asymmetry": 0.07, "isotope": "2H", "quadrupole_coupling_size_MHz": 0.194, "highest_NQR_line_MHz": 0.149}, "H15": {"Vzz_1e21_V_per_m2": 2.87, "asymmetry": 0.06, "isotope": "2H", "quadrupole_coupling_size_MHz": 0.198, "highest_NQR_line_MHz": 0.152}, "H16": {"Vzz_1e21_V_per_m2": 2.92, "asymmetry": 0.06, "isotope": "2H", "quadrupole_coupling_size_MHz": 0.202, "highest_NQR_line_MHz": 0.154}, "Cu": {"Vzz_1e21_V_per_m2": -4.64, "asymmetry": 0.13, "Vzz_axis": "at 88° to its shortest bond (to N)", "isotope": "63Cu", "quadrupole_coupling_size_MHz": 24.7, "highest_NQR_line_MHz": 12.4}, "C1": {"Vzz_1e21_V_per_m2": 3.71, "asymmetry": 0.13}, "C2": {"Vzz_1e21_V_per_m2": 2.65, "asymmetry": 0.44}, "C3": {"Vzz_1e21_V_per_m2": -3.62, "asymmetry": 0.77}, "C4": {"Vzz_1e21_V_per_m2": 2.7, "asymmetry": 0.25}, "C5": {"Vzz_1e21_V_per_m2": -2.04, "asymmetry": 0.15}, "C6": {"Vzz_1e21_V_per_m2": 2.77, "asymmetry": 0.19}, "C7": {"Vzz_1e21_V_per_m2": 3.62, "asymmetry": 0.49}, "C8": {"Vzz_1e21_V_per_m2": -2.49, "asymmetry": 0.14}, "C9": {"Vzz_1e21_V_per_m2": 3.07, "asymmetry": 0.05}, "C10": {"Vzz_1e21_V_per_m2": 3.92, "asymmetry": 0.35}, "C11": {"Vzz_1e21_V_per_m2": 2.56, "asymmetry": 0.25}, "C12": {"Vzz_1e21_V_per_m2": 2.85, "asymmetry": 0.11}, "C13": {"Vzz_1e21_V_per_m2": 2.99, "asymmetry": 0.1}, "C14": {"Vzz_1e21_V_per_m2": 3.01, "asymmetry": 0.17}, "C15": {"Vzz_1e21_V_per_m2": 2.51, "asymmetry": 0.6}, "C16": {"Vzz_1e21_V_per_m2": 2.89, "asymmetry": 0.08}, "C17": {"Vzz_1e21_V_per_m2": 2.93, "asymmetry": 0.15}, "O": {"Vzz_1e21_V_per_m2": -19.1, "asymmetry": 0.89, "isotope": "17O", "quadrupole_coupling_size_MHz": 11.8, "highest_NQR_line_MHz": 3.18}, "Cl1": {"Vzz_1e21_V_per_m2": 34.5, "asymmetry": 0.11, "isotope": "35Cl", "quadrupole_coupling_size_MHz": 68.1, "highest_NQR_line_MHz": 34.1}, "Cl2": {"Vzz_1e21_V_per_m2": 13.5, "asymmetry": 0.32, "isotope": "35Cl", "quadrupole_coupling_size_MHz": 26.6, "highest_NQR_line_MHz": 13.5}}}, "ground_state": {"method": "r²SCAN+rVV10", "program": "dft", "energy_above_hull_meV_per_atom": 284, "magnetic_order": "ferromagnetic", "kind_of_order_is_decided_in_this_method": false}, "notes_on_the_results": {"notes": ["By Löwdin's projections, Cu's d orbitals hold 9.38 electrons, and dxy + dx²−y² − (dxz + dyz)/2 − dz² is −0.52, with z along the axis of Vzz. These counts move charge from anions to cations, so they compare only between sites with like neighbours, and to about 0.03 electron. A positive imbalance makes Vzz more positive, but uneven p orbitals, which aren't counted, often outweigh it.", "Where the asymmetry is near 1, Vzz's sign and axis say little.", "The remaining notes are on the crystal's structure and ground state.", "Its volume ends 7% smaller than in the measured structure from which it began. The calculation leaves out thermal and zero-point expansion.", "The magnetic order is undecided, since the lowest states are too close to rank with confidence. The spins lie 7.1 Å or more apart and hardly couple, so they would be paramagnetic at all but the lowest temperatures.", "The gap depends on the order: in r²SCAN+rVV10 and on the same k-points, another state, with opposed spins and no net moment, has a gap that is 0.10 eV wider."]}, "run_times": {"this_property": ["r²SCAN+rVV10 single point with electric field gradients (79 atoms, 64 k-points, spin-polarised): 3.9 min on 16 vCPUs (Intel Xeon).", "r²SCAN+rVV10 single point (79 atoms, 64 k-points, spin-polarised): 4.0 min on 16 vCPUs (Intel Xeon).", "Together these used 2.1 vCPU-hours."]}}